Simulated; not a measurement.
{"formula": "Ag5SbS4", "space_group": "Cmc2_1", "property": "point defect", "of": {"defect": "interstitial H"}, "method": {"name": "DD-RSH-CAM supercell at one k-point, with the atoms held where r²SCAN left them after a search in PBEsol, and corrected for its size", "program": "VASP 6.6.1, with our DFT code for the band gap and the permittivities, our DFT code for the step to the valence-band top, and pydefect 0.10.1 for the correction", "known_error": "Hydrogen's levels were 0.13 eV from measured ones on average in eight semiconductors. Any check of this hybrid's levels against measurement, here or in the notes, used r²SCAN's step from the supercell's highest filled level to the valence-band top. None was repeated with the hybrid's own step, which is used here. That step is calculated in our DFT code, and is taken to be the same in VASP."}, "notes": ["Only its likeliest places were calculated, so a lower one may have been missed. Only the nearest neighbours are listed, so longer bonds may be left out.", "The remaining notes are on the crystal's structure and ground state.", "r²SCAN puts Cu's and Ag's filled d levels too high, so such a compound's gap is typically 0.6 to 1.1 eV too narrow, and can close."], "caution": "Some of these results are doubtful; see the notes after them.", "structure": {"cell": {"a": 7.79, "b": 12.387, "c": 8.811}, "sites": [["Ag", "4a", 0, 0.1426, 0], ["Ag", "8b", 0.1927, 0.0592, 0.3485], ["Ag", "8b", 0.1845, 0.3776, 0.161], ["Sb", "4a", 0, 0.3267, 0.5645], ["S", "4a", 0, 0.0254, 0.6522], ["S", "4a", 0, 0.4843, 0.9713], ["S", "8b", 0.2318, 0.2659, 0.3974]], "relaxed_in": "r²SCAN", "starting_structure": "a measured one from the Crystallography Open Database"}, "values": {"host_band_gap_eV": 1.79, "stable_charges": [1, -1], "transition_levels": [{"charges": "+1/-1", "above_valence_band_eV": 1.44, "below_conduction_band_eV": 0.35}]}, "ground_state": {"method": "r²SCAN", "program": "our DFT code", "energy_above_hull_meV_per_atom": 8, "magnetic_order": "none"}, "notes_on_the_results": {"notes": ["Charges from +1 to −1 were calculated, in a supercell of 60 atoms whose images lie 11.5 Å apart. There, at one mean-value k-point, away from Γ, VASP relaxed twelve defect structures with PBEsol, and then, with r²SCAN, the best at each charge that the defect held. A relaxation stops, often at its first step in the second functional, once it is predicted to gain under 4 meV more in the first or 8 meV in the second, and that gain is counted. One that runs out of steps may have up to 50 meV left. The size correction (after Kumagai and Oba) uses a static permittivity taken as 15.2 to 19.0 by axis. In our DFT code's perturbation theory with r²SCAN a polar vibration is too near zero in frequency to fix the permittivity, and that vibration is taken as real and very soft.", "VASP then ran DD-RSH-CAM on three of the defect's structures and on the perfect cell, with the atoms held. Those are the states that were stable in r²SCAN or might become so, and the hybrid hasn't tested any other charge. The valence-band top is the perfect cell's highest level, moved by DD-RSH-CAM's own step from its k-point to the true top, and the gap of 1.8 eV is DD-RSH-CAM's by our DFT code. These values leave out spin–orbit coupling, which narrows the ground state's gap by 0.03 eV. The step from the perfect cell's highest filled level to the valence-band top is 0.11 eV, by two DD-RSH-CAM runs in our DFT code on r²SCAN's structures: the perfect supercell at its one k-point, and the crystal's own cell on a k-mesh. Having only one k-point shifts that level, usually downwards through the exact exchange, and counting the step from it cancels that error. DD-RSH-CAM's share of exact exchange falls from 100% at short range to 12% at long range, which is the inverse of the crystal's electronic permittivity, and is half way between at 0.4 Å.", "As the Fermi level rises through the gap, the defect's charge goes from +1 to −1. (+1/−1) lies 1.44 eV above the valence-band top and 0.35 eV below the conduction-band bottom. It takes more than one electron at once (negative U), and there the charge 0 lies 0.34 eV higher by a hydrogen-like estimate.", "Counting from the valence-band top, the study from r²SCAN's energies, in HSE06's gap of 1.6 eV, has (+1/−1) at 1.24 eV. That puts (+1/−1) 0.32 eV below HSE06's conduction-band bottom.", "At a charge of +1, it has 1 S at 1.33 Å. At a charge of −1, it has 3 Ag at 1.83 Å, and one Ag atom has moved 0.7 Å towards it.", "At a charge of +1, 0 and −1 at least one starting structure didn't settle, or rearranged the whole cell, and is left out."]}, "run_times": {"this_property": ["Our DFT code, r²SCAN DFPT permittivity and Born charges with their ground state (20 atoms, 60 k-points, further k-points of its own for the field's response): 3.0 min on 16 vCPUs (AMD EPYC).", "Our DFT code, RPA@r²SCAN dielectric matrix at one q-point with its ground state (20 atoms, 2 k-points, 1,773 empty bands, 150 eV screening cutoff): 63 s on 16 vCPUs (AMD EPYC).", "Our DFT code, DD-RSH-CAM single point (20 atoms, 45 k-points): 4.9 min on 16 vCPUs (AMD EPYC).", "Our DFT code, DD-RSH-CAM's screened stand-in single point with band energies (20 atoms, 45 k-points, bands at 1 k-point): 5.7 min on 16 vCPUs (AMD EPYC).", "Our DFT code, r²SCAN single point (20 atoms, 36 k-points): 21 s on 4 vCPUs (AMD EPYC).", "Our DFT code, HSE06 single point with band energies (20 atoms, 45 k-points, bands at 1 k-point): 5.5 min on 16 vCPUs (AMD EPYC).", "Our DFT code, r²SCAN single point with band energies (20 atoms, 48 k-points, bands at 4 k-points): 32 s on 4 vCPUs (AMD EPYC).", "Our DFT code, r²SCAN DFPT Γ-point phonons, permittivity and Born charges with their ground state (20 atoms, 60 k-points, further k-points of its own for the field's response): 5.0 min on 16 vCPUs (AMD EPYC).", "Our DFT code, r²SCAN DFPT Γ-point phonons with their ground state (20 atoms, 240 k-points): 7.7 min on 16 vCPUs (AMD EPYC).", "pydefect, finite-size charge corrections, 14 runs: 2 s each on 4 vCPUs, summing to 28 s.", "Our DFT code, DD-RSH-CAM single point of the perfect supercell for the step to the valence-band top (60 atoms, 1 k-point): 16 s on 16 vCPUs (Intel Xeon).", "Our DFT code, DD-RSH-CAM single point with band edges for the step to the valence-band top (20 atoms, 48 k-points): 31 s on 16 vCPUs (Intel Xeon).", "Its runs, timed or not, include those on the perfect crystal, and the semilocal search for the defect's structures."]}}